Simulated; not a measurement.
{"material": "YH₂ on InP(001)", "family": "metallic compounds on III–V and II–VI semiconductors", "design": {"semiconductor": "InP", "face": "(001)", "contact": "YH2"}, "name": "YH₂ on InP(001)", "semiconductor": "InP", "semiconductor_face": "(001)", "contact": "YH2", "contact_structure": "relaxed from COD 9009050", "contact_space_group": "Fm-3m", "spin": "none, so any magnetic order is left out", "terminating_element": null, "segregated_element": null, "method": "Periodic cells of alternating semiconductor and contact, each with two interfaces and its own orientation of the contact, which takes the strain. The learned potential PET-MAD chose each cell's endings and arrangement. Our DFT code then relaxed all but the semiconductor's middle in r²SCAN (PAW, 480 eV). A barrier joins r²SCAN's Fermi level to the bulk's HSE06 band edges through the electrostatic potential in that middle, with spin–orbit coupling in the valence edge. It and the interface energy are means of the cell's two interfaces. The interface energy is against the bulk semiconductor and the strained contact, whose strain energy is the learned potential's, at the chemical potentials given, which are in the middle of any range that is left free, and against the pure element for any added atoms. That with no reservoir has each cell at the potentials that favour it least, of those that the two crystals allow. A relaxation has settled once its forces are under 0.12 eV/Å and the next step promises under 0.03 eV, or once they are under 0.35 eV/Å and two steps have gained under 0.03 eV.", "check_against_measurements": {"summary": "This method failed its comparison with measurements on such contacts. Against 47 published barriers of cleanly laid contacts on III–V crystals, nearly all pure metals and two on an antimony-covered face, it was 0.30 eV off (root mean square), and 0.19 eV too low on average. The difference between two contacts on one crystal was 0.22 eV off, which is worse than the 0.17 eV of predicting none, though the difference between two semiconductors under one metal did beat that. These compounds, the ordered alloys and interface energies are unchecked. So these values are this method's, and aren't known to be a real contact's.", "properties": {}}, "notes": ["every interface is clean and at 0 K; the search lets the outer 3 to 4 Å of each crystal mix, which for a reactive metal can take up most or all of the contact, as that may be only 11 Å thick", "the search is short and can miss the lowest arrangement, and the barriers have no image lowering or band bending", "the k-mesh is shifted to leave out the zone's centre, so states at a band's very edge aren't sampled; a negative barrier means that the Fermi level lies in the band, and its size is rough", "VASP supplied the band edges' small steps from the k-mesh to the true extrema, and the spin–orbit shift"], "caution": "Some of these results are doubtful; see the notes after them.", "electron_barrier_eV": 0.07, "hole_barrier_eV": 1.27, "hse06_band_gap_eV": 1.34, "interface_energy_J_per_m2": -0.86, "interface_energy_with_no_reservoir_J_per_m2": 0.24, "values_are": "means over the cells", "cells_without_a_result": 0, "barrier_standard_error_eV": 0.26, "barrier_standard_error_is": "from the difference between a cell's two interfaces", "chemical_potentials_against_the_elements_eV": {"In": -0.38, "P": -0.38, "Y": -1.22, "H": -0.61}, "cells": [{"contact_face": "(100)", "contact_strains_percent": [1.5, 1.5], "area_angstrom2": 69.7, "formula": "H50In32P38Y31", "electron_barrier_eV": 0.07, "hole_barrier_eV": 1.27, "interface_energy_J_per_m2": -0.86, "rough_electron_barriers_at_the_semiconductors_upper_and_lower_faces_from_the_field_in_its_middle_eV": [0.33, -0.19], "k_mesh": [4, 4, 1], "largest_force_eV_per_angstrom": 0.071, "relaxation_settled": true, "thickest_mixed_layer_angstrom": 2.4, "contact_atoms": 81, "contact_atoms_over_3.6_angstrom_from_the_semiconductors": 44, "structure_from_the_learned_potential": {"lattice_angstrom": [[8.349, 0.0, 0.0], [0.0, 8.349, 0.0], [1.267, 2.866, 39.949]], "species": ["Y", "Y", "Y", "Y", "Y", "H", "H", "H", "H", "H", "H", "H", "H", "H", "H", "Y", "Y", "Y", "Y", "Y", "P", "P", "P", "P", "P", "In", "In", "In", "In", "Y", "P", "P", "P", "P", "In", "In", "In", "In", "P", "P", "P", "P", "In", "In", "In", "In", "P", "P", "P", "P", "In", "In", "In", "In", "P", "P", "P", "P", "In", "In", "In", "In", "P", "P", "P", "P", "In", "In", "In", "In", "P", "P", "P", "P", "In", "In", "In", "In", "P", "P", "P", "P", "In", "In", "In", "In", "P", "P", "P", "P", "P", "Y", "Y", "Y", "Y", "Y", "H", "H", "H", "H", "H", "H", "H", "H", "H", "H", "Y", "Y", "Y", "Y", "Y", "H", "H", "H", "H", "H", "H", "H", "H", "H", "H", "Y", "Y", "Y", "Y", "Y", "H", "H", "H", "H", "H", "H", "H", "H", "H", "H", "Y", "Y", "Y", "Y", "Y", "H", "H", "H", "H", "H", "H", "H", "H", "H", "H"], "cartesian_positions_angstrom": [[7.923, 5.899, -16.218], [1.234, 2.562, -16.194], [2.913, 7.56, -16.159], [6.258, 0.895, -16.16], [4.586, 4.234, -16.154], [3.75, 5.896, -14.975], [5.43, 2.574, -14.968], [1.219, 6.7, -14.964], [2.883, 3.387, -14.968], [2.078, 0.902, -14.984], [7.094, 7.544, -14.956], [7.922, 1.76, -14.96], [6.29, 5.097, -14.921], [4.589, 0.059, -14.942], [0.391, 4.245, -14.938], [0.409, 0.049, -13.603], [7.084, 3.451, -13.511], [2.082, 5.026, -13.542], [5.435, 6.738, -13.501], [3.751, 1.741, -13.589], [4.57, 4.251, -12.542], [2.888, 7.527, -12.656], [6.335, 0.958, -12.524], [1.176, 2.5, -12.425], [8.004, 5.963, -12.244], [4.53, 0.187, -10.787], [1.598, 6.566, -10.468], [3.127, 2.774, -10.67], [6.055, 5.892, -10.437], [7.842, 1.697, -10.211], [1.786, 0.283, -8.96], [2.184, 4.45, -8.996], [6.359, 3.819, -8.996], [6.306, 8.148, -8.814], [4.282, 4.212, -7.432], [4.094, 8.388, -7.44], [0.036, 4.172, -7.471], [-0.031, 8.289, -7.207], [4.174, 6.293, -5.944], [4.157, 2.117, -5.952], [0.008, 6.167, -5.887], [0.01, 2.124, -5.901], [6.262, 2.087, -4.428], [6.262, 6.262, -4.428], [2.087, 2.087, -4.428], [2.087, 6.262, -4.428], [6.262, 4.174, -2.952], [6.262, 0.0, -2.952], [2.087, 4.174, -2.952], [2.087, 0.0, -2.952], [0.0, 8.349, -1.476], [0.0, 4.174, -1.476], [4.174, 8.349, -1.476], [4.174, 4.174, -1.476], [0.0, 2.087, 0.0], [0.0, 6.262, 0.0], [4.174, 2.087, 0.0], [4.174, 6.262, 0.0], [2.087, 6.262, 1.476], [2.087, 2.087, 1.476], [6.262, 6.262, 1.476], [6.262, 2.087, 1.476], [2.087, 0.0, 2.952], [2.087, 4.174, 2.952], [6.262, 0.0, 2.952], [6.262, 4.174, 2.952], [4.174, 4.174, 4.428], [4.174, 8.349, 4.428], [0.0, 4.174, 4.428], [0.0, 0.0, 4.428], [4.175, 6.261, 5.914], [4.175, 2.086, 5.931], [0.001, 6.261, 5.924], [-0.002, 2.087, 5.866], [6.306, 2.01, 7.372], [6.254, 6.13, 7.406], [2.04, 2.168, 7.369], [2.094, 6.396, 7.406], [2.375, 4.28, 8.811], [5.97, 8.244, 8.813], [1.793, 0.125, 8.916], [6.55, 4.053, 8.918], [3.914, 0.64, 10.253], [4.428, 3.536, 10.257], [0.405, 4.248, 10.357], [7.94, 8.276, 10.358], [8.347, 6.262, 12.037], [1.58, 2.925, 12.402], [6.767, 1.25, 12.402], [3.351, 7.911, 12.517], [4.998, 4.612, 12.522], [4.175, 2.085, 13.238], [2.484, 5.422, 13.275], [5.862, 7.101, 13.279], [0.857, 0.426, 13.377], [7.49, 3.748, 13.377], [6.704, 5.455, 14.763], [1.642, 7.069, 14.764], [0.801, 4.651, 14.772], [7.548, 7.88, 14.775], [2.487, 1.288, 14.78], [5.864, 2.892, 14.782], [4.176, 6.268, 14.782], [5.048, 0.42, 14.785], [3.295, 3.759, 14.785], [-0.003, 2.088, 14.825], [4.996, 4.583, 15.909], [3.352, 7.938, 15.912], [1.661, 2.938, 15.949], [6.688, 1.234, 15.951], [-0.0, 6.26, 16.02], [5.841, 2.917, 17.28], [2.506, 1.26, 17.28], [7.512, 7.936, 17.306], [4.173, 6.262, 17.277], [0.835, 4.589, 17.306], [1.688, 7.109, 17.29], [6.657, 5.418, 17.29], [3.344, 3.763, 17.285], [8.346, 2.089, 17.304], [5.001, 0.415, 17.285], [2.512, 5.426, 18.583], [7.508, 3.752, 18.586], [4.176, 2.085, 18.575], [0.842, 0.419, 18.587], [5.839, 7.092, 18.583], [3.345, 3.756, 19.87], [-0.0, 2.089, 19.874], [5.011, 0.419, 19.87], [1.676, 7.097, 19.871], [6.675, 5.425, 19.874], [7.511, 7.936, 19.874], [4.177, 6.261, 19.874], [0.835, 4.592, 19.873], [5.84, 2.924, 19.875], [2.511, 1.256, 19.871], [-0.001, 6.259, 21.159], [5.014, 4.589, 21.17], [1.674, 2.922, 21.162], [6.678, 1.252, 21.166], [3.347, 7.929, 21.162], [0.831, 4.592, 22.455], [5.849, 2.922, 22.471], [2.518, 1.256, 22.453], [7.506, 7.929, 22.46], [4.186, 6.266, 22.463], [5.013, 0.419, 22.461], [1.673, 7.095, 22.452], [6.682, 5.428, 22.465], [3.343, 3.759, 22.459], [8.346, 2.098, 22.458]]}, "structure_relaxed_in_r2scan": {"lattice_angstrom": [[8.349, 0.0, 0.0], [0.0, 8.349, 0.0], [1.269, 2.879, 39.911]], "species": ["Y", "Y", "Y", "Y", "Y", "H", "H", "H", "H", "H", "H", "H", "H", "H", "H", "Y", "Y", "Y", "Y", "Y", "P", "P", "P", "P", "P", "In", "In", "In", "In", "Y", "P", "P", "P", "P", "In", "In", "In", "In", "P", "P", "P", "P", "In", "In", "In", "In", "P", "P", "P", "P", "In", "In", "In", "In", "P", "P", "P", "P", "In", "In", "In", "In", "P", "P", "P", "P", "In", "In", "In", "In", "P", "P", "P", "P", "In", "In", "In", "In", "P", "P", "P", "P", "In", "In", "In", "In", "P", "P", "P", "P", "P", "Y", "Y", "Y", "Y", "Y", "H", "H", "H", "H", "H", "H", "H", "H", "H", "H", "Y", "Y", "Y", "Y", "Y", "H", "H", "H", "H", "H", "H", "H", "H", "H", "H", "Y", "Y", "Y", "Y", "Y", "H", "H", "H", "H", "H", "H", "H", "H", "H", "H", "Y", "Y", "Y", "Y", "Y", "H", "H", "H", "H", "H", "H", "H", "H", "H", "H"], "cartesian_positions_angstrom": [[7.914, 5.889, -16.235], [1.227, 2.544, -16.212], [2.908, 7.545, -16.168], [6.251, 0.887, -16.172], [4.576, 4.219, -16.151], [3.739, 5.881, -14.962], [5.427, 2.556, -14.959], [1.216, 6.675, -14.962], [2.874, 3.372, -14.968], [2.072, 0.882, -14.97], [7.08, 7.529, -14.941], [7.921, 1.742, -14.954], [6.278, 5.098, -14.91], [4.587, 0.032, -14.927], [0.387, 4.234, -14.931], [0.404, 0.027, -13.628], [7.079, 3.436, -13.561], [2.078, 5.017, -13.571], [5.431, 6.717, -13.482], [3.739, 1.721, -13.616], [4.553, 4.212, -12.577], [2.87, 7.503, -12.647], [6.343, 0.955, -12.549], [1.168, 2.48, -12.428], [7.992, 5.951, -12.247], [4.551, 0.222, -10.811], [1.583, 6.574, -10.481], [3.114, 2.75, -10.679], [6.025, 5.953, -10.417], [7.833, 1.703, -10.23], [1.821, 0.284, -8.943], [2.19, 4.448, -9.005], [6.351, 3.838, -9.005], [6.316, 8.146, -8.776], [4.282, 4.204, -7.451], [4.087, 8.367, -7.428], [0.037, 4.199, -7.49], [-0.018, 8.351, -7.189], [4.172, 6.274, -5.933], [4.158, 2.111, -5.949], [0.007, 6.197, -5.886], [0.016, 2.17, -5.876], [6.262, 2.087, -4.428], [6.262, 6.262, -4.428], [2.087, 2.087, -4.428], [2.087, 6.262, -4.428], [6.262, 4.174, -2.952], [6.262, 0.0, -2.952], [2.087, 4.174, -2.952], [2.087, 0.0, -2.952], [0.0, 8.349, -1.476], [0.0, 4.174, -1.476], [4.174, 8.349, -1.476], [4.174, 4.174, -1.476], [0.0, 2.087, 0.0], [0.0, 6.262, 0.0], [4.174, 2.087, 0.0], [4.174, 6.262, 0.0], [2.087, 6.262, 1.476], [2.087, 2.087, 1.476], [6.262, 6.262, 1.476], [6.262, 2.087, 1.476], [2.087, 0.0, 2.952], [2.087, 4.174, 2.952], [6.262, 0.0, 2.952], [6.262, 4.174, 2.952], [4.174, 4.174, 4.428], [4.174, 8.349, 4.428], [0.0, 4.174, 4.428], [0.0, 0.0, 4.428], [4.173, 6.262, 5.908], [4.174, 2.087, 5.929], [-0.001, 6.262, 5.918], [-0.001, 2.087, 5.859], [6.311, 2.006, 7.382], [6.254, 6.125, 7.415], [2.035, 2.168, 7.381], [2.092, 6.398, 7.415], [2.376, 4.284, 8.811], [5.971, 8.239, 8.812], [1.792, 0.129, 8.921], [6.554, 4.045, 8.919], [3.925, 0.649, 10.271], [4.42, 3.525, 10.268], [0.412, 4.252, 10.37], [7.934, 8.267, 10.372], [8.349, 6.26, 12.03], [1.579, 2.929, 12.394], [6.768, 1.243, 12.395], [3.359, 7.908, 12.515], [4.986, 4.614, 12.511], [4.173, 2.087, 13.273], [2.488, 5.428, 13.336], [5.858, 7.092, 13.334], [0.86, 0.428, 13.415], [7.488, 3.745, 13.407], [6.702, 5.452, 14.769], [1.645, 7.066, 14.77], [0.8, 4.638, 14.78], [7.546, 7.881, 14.777], [2.496, 1.282, 14.778], [5.854, 2.893, 14.778], [4.174, 6.26, 14.774], [5.047, 0.42, 14.78], [3.298, 3.754, 14.78], [-0.003, 2.092, 14.819], [4.992, 4.583, 15.931], [3.356, 7.938, 15.93], [1.659, 2.933, 15.973], [6.688, 1.238, 15.969], [-0.002, 6.262, 16.052], [5.838, 2.915, 17.266], [2.51, 1.258, 17.268], [7.509, 7.934, 17.3], [4.172, 6.26, 17.258], [0.839, 4.589, 17.298], [1.692, 7.104, 17.279], [6.655, 5.415, 17.278], [3.345, 3.758, 17.27], [8.347, 2.086, 17.292], [5.002, 0.415, 17.268], [2.51, 5.427, 18.597], [7.509, 3.753, 18.595], [4.174, 2.087, 18.585], [0.839, 0.42, 18.591], [5.838, 7.093, 18.593], [3.346, 3.754, 19.86], [-0.003, 2.089, 19.859], [5.008, 0.417, 19.859], [1.676, 7.098, 19.859], [6.67, 5.423, 19.867], [7.506, 7.934, 19.863], [4.179, 6.257, 19.861], [0.834, 4.586, 19.865], [5.839, 2.922, 19.863], [2.511, 1.254, 19.859], [-0.005, 6.26, 21.135], [5.011, 4.59, 21.151], [1.671, 2.922, 21.141], [6.675, 1.25, 21.14], [3.344, 7.929, 21.135], [0.826, 4.592, 22.439], [5.847, 2.917, 22.46], [2.516, 1.249, 22.438], [7.501, 7.929, 22.447], [4.183, 6.27, 22.452], [5.014, 0.416, 22.452], [1.672, 7.095, 22.435], [6.684, 5.427, 22.452], [3.342, 3.752, 22.444], [8.34, 2.09, 22.44]]}}], "notes_on_the_results": {"notes": ["in cell 1 the two interfaces together are rich in the semiconductor's anions, as the search could choose among a face's endings and add atoms; a real contact with fewer to draw on could have another barrier", "at electron barriers under 0.09 eV the Fermi level is inside r²SCAN's own conduction band, whose electrons may hold the barrier up", "in its cell the two crystals have mixed, so the interface isn't abrupt: the barrier there is that of the mixed layer found, and not of the contact's own crystal and face, and the interface energy includes the heat of that reaction, as far as this thin cell and short search let it go", "the search could add or remove atoms at the chemical potentials given, as if from a reservoir, and the interface energy includes what that gained; had the two crystals been their only source, with pure elements left over, the same cells would give 0.24 J/m², or less if those elements reacted in turn"]}, "run_times": ["structure search with the learned potential PET-MAD (151 atoms): 888 s on 16 vCPUs (AMD EPYC).", "r²SCAN relaxation in our DFT code (151 atoms): 202 s on 16 vCPUs (Intel Xeon).", "r²SCAN single point in our DFT code (151 atoms): 674 s on 16 vCPUs (AMD EPYC)."]}